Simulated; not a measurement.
{"formula": "CrIr2Al8", "space_group": "Immm", "property": "Mössbauer parameters", "of": {"nucleus": "193Ir"}, "method": {"name": "r²SCAN", "program": "dft", "known_error": "These runs use the DFT code's usual PAW data, as the ground state did."}, "notes": ["The hyperfine field rests on the calculated magnetic order, leaves out its orbital and dipolar parts, which can be as large, and isn't given as a value. It has hardly been tested at this nucleus, and may be several times off.", "Spin–orbit coupling is left out, which can move the gradients at and beside Ir. In our tests it moved some heavy elements' by next to nothing, and Bi's in Bi₂Se₃ by over half.", "The gradients are those of the magnetic state, whose order, uneven filling of the orbitals or slight distortion can give a site a gradient or an asymmetry that the structure's symmetry forbids.", "The remaining notes are on the crystal's structure and ground state.", "r²SCAN puts the magnetic metals Cr, Fe and Co too low in energy beside many of their compounds, so one that has been made can seem unstable, most of all where that element is among its competing phases.", "r²SCAN can give a metal moments that are too large, or that the real one lacks, and can choose the wrong order."], "values": {"sites": {"Ir": {"isomer_shift_mm_per_s": 0.47, "quadrupole_splitting_mm_per_s": -2.67, "Vzz_1e21_V_per_m2": -16.1, "asymmetry": 0.69, "Vzz_axis": "along b", "contact_hyperfine_field_T": null}}}, "structure": {"cell": {"a": 4.028, "b": 7.409, "c": 10.863}, "sites": [["Cr", "2a", 0, 0, 0], ["Ir", "4i", 0, 0, 0.2983], ["Al", "4h", 0, 0.1877, 0.5], ["Al", "4j", 0.5, 0, 0.1438], ["Al", "8l", 0, 0.2785, 0.1583]], "relaxed_in": "r²SCAN", "starting_structure": "a calculated one from the Alexandria database"}, "ground_state": {"method": "r²SCAN", "program": "dft", "energy_above_hull_meV_per_atom": 32, "magnetic_order": "antiferromagnetic"}, "notes_on_the_results": {"notes": ["The parameters are for atoms at rest. Velocities are for the γ ray of 73 keV. The splitting has the sign of eQVzz, for the ground level's tabulated quadrupole moment Q of +751 mb (Stone, IAEA, INDC(NDS)-0833, 2021).", "At Ir the calculation gives a contact hyperfine field of size 15.4 T.", "By Löwdin's projections in the DFT code, Ir's d orbitals hold 8.19 electrons, and dxy + dx²−y² − (dxz + dyz)/2 − dz² is −0.01, with z along the axis of Vzz. These counts move charge from anions to cations, so they compare only between sites with like neighbours, and to about 0.03 electron. A positive imbalance makes Vzz more positive, but uneven p orbitals, which aren't counted, often outweigh it.", "The isomer shift is against Ir metal, from the density at the nucleus by a straight line that is fitted to the measured shifts of 7 sites. So few sites make the known error itself unsure, and five of them are complex ions, which we calculated in salts of our own choice."]}, "run_times": {"this_property": ["r²SCAN single point with electric field gradients (22 atoms, 528 k-points, spin-polarised): 60 s on 16 vCPUs (Intel Xeon).", "r²SCAN single point with electric field gradients on a coarser k-mesh as a check (22 atoms, 270 k-points, spin-polarised): 65 s on 4 vCPUs (Intel Xeon).", "r²SCAN single point (22 atoms, 270 k-points, spin-polarised): 30 s on 16 vCPUs (AMD EPYC).", "Together these used 28 vCPU-minutes."]}}